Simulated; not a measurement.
{"series": "a molecule that takes the H off one passivated site (at H107, a dangling bond on Ge, backed by three Ge) in a stack of HfO₂ on Ge(001), by the molecule", "what_changes": "the molecule", "about": "These values are gathered from the members' own records, and the series may have further members that aren't given here. A pair of members is compared in the methods that have both. The methods disagree on it if two put it in opposite orders, each by more than any stated margin, and it's otherwise too close to tell if one is within that margin. Signs are counted likewise. A percentage is null where the mean size is within the margin. Agreement between methods doesn't show that they're right.", "quantities": [{"quantity": "the barrier from the start, in eV", "methods_and_checks": [{"for": ["HF"], "about": "Plane-wave PAW DFT, with waves that fade out about a cutoff of 510 eV and end at 561, the one k-point (¼, ¼, ¼) and 0.01 eV of Gaussian smearing. A learned potential proposed each route, and r²SCAN and HSE06 each relaxed its ends and its elastic band, unless a member's note says otherwise. The other hybrids are single points on HSE06's path, and the other functionals on r²SCAN's. Each member has its own lowest route, so the partner atoms can differ, as well as what the series changes. A route has a start and an end. Each is this route's own local minimum, with the reactants or the products side by side, and their lowest form can lie well under it. A site alone was relaxed once from the clean stack's structure, with no search for lower forms. Against 10 measured activation energies of H₂'s reaction with dangling bonds and of the H's loss, with zero-point terms, HSE06 was 0.35 eV off on average (16% of their size). That missed our marks, but beat predicting no change between like cases. The others' mean misses were: HISS 0.36 eV (17%), r²SCAN 0.39 eV (18%). At the Si and Ge of a channel, its barriers counted from H₂ in the gas were on average 0.33 eV too low (21%), and its energies to free an H atom 0.48 eV too high (18%). Some of the measured barriers count from H₂ dissolved in the oxide, which could move that first error by 0.1 eV (6%) either way. Those are all in Si, SiGe, SiC or SiO₂, and no other material's, passivant's or step's energy was checked."}, {"for": ["H₂", "H₂O"], "about": "Plane-wave PAW DFT, with waves that fade out about a cutoff of 510 eV and end at 561, the one k-point (¼, ¼, ¼) and 0.01 eV of Gaussian smearing. A learned potential proposed each route, and r²SCAN and HSE06 each relaxed its ends and its elastic band, unless a member's note says otherwise. The other hybrids are single points on HSE06's path, and the other functionals on r²SCAN's. Each member has its own lowest route, so the partner atoms can differ, as well as what the series changes. A route has a start and an end. Each is this route's own local minimum, with the reactants or the products side by side, and their lowest form can lie well under it. Against 10 measured activation energies of H₂'s reaction with dangling bonds and of the H's loss, with zero-point terms, HSE06 was 0.35 eV off on average (16% of their size). That missed our marks, but beat predicting no change between like cases. The others' mean misses were: HISS 0.36 eV (17%), r²SCAN 0.39 eV (18%). At the Si and Ge of a channel, its barriers counted from H₂ in the gas were on average 0.33 eV too low (21%), and its energies to free an H atom 0.48 eV too high (18%). Some of the measured barriers count from H₂ dissolved in the oxide, which could move that first error by 0.1 eV (6%) either way. Those are all in Si, SiGe, SiC or SiO₂, and no other material's, passivant's or step's energy was checked."}], "members": [{"member": "HF", "note": "The two functionals' paths differ, so only the values on HSE06's, whose climbed top is the lower, are given here. In HSE06 and r²SCAN the program warned that an end may lie above its minimum, which would make the barrier from it too low. In HSE06 the path passes a well of at least 0.68 eV, so it is more than one step, and only one of its tops was climbed. In HSE06 the path dips at least 0.68 eV under its start on that side of the top, so the barrier from that dip is higher. In r²SCAN the path passes a well of at least 0.82 eV, so it is more than one step, and only one of its tops was climbed. In r²SCAN the path dips at least 0.82 eV under its start on that side of the top, so the barrier from that dip is higher. HSE06's band came to another top than r²SCAN's, with an atom over 0.7 Å away. So their barriers differ by the route as well as by the functional, and the top's vibrations aren't those of HSE06's.", "HSE06": 1.0, "HISS": 1.1}, {"member": "H₂", "note": "In HSE06 and r²SCAN the program warned that an end may lie above its minimum, which would make the barrier from it too low. In HSE06 the path passes a well of at least 1.47 eV, so it is more than one step, and only one of its tops was climbed. In HSE06 the path dips at least 0.66 eV under its start on that side of the top, so the barrier from that dip is higher. In r²SCAN the path passes a well of at least 0.57 eV, so it is more than one step, and only one of its tops was climbed. In r²SCAN the path dips at least 0.57 eV under its start on that side of the top, so the barrier from that dip is higher.", "HSE06": 1.24, "HISS": 1.44, "r²SCAN": 1.19, "r²SCAN+rVV10": 1.18, "RPBE": 1.1}, {"member": "H₂O", "note": "In HSE06 and r²SCAN an atom over 5 Å away moves by over 0.4 Å between the ends, so the energies may include a change in the stack itself.", "HSE06": 1.52, "HISS": 1.74, "r²SCAN": 1.39, "r²SCAN+rVV10": 1.38, "RPBE": 1.06}], "agreement": {"margin": 0.05, "all methods": {"on_each_member's_sign": {"agree": 3, "disagree": 0}, "on_each_pair's_order": {"agree": 2, "disagree": 0, "too_close_to_tell": 1}}, "HISS against HSE06": {"on_each_member's_sign": {"agree": 3, "disagree": 0}, "on_each_pair's_order": {"agree": 3, "disagree": 0}, "mean_difference": 0.173, "mean_absolute_difference_as_percent_of_the_mean_size": 13.8, "mean_absolute_difference_in_changes_between_members_as_percent_of_their_mean_size": 23.1}, "r²SCAN against HSE06": {"on_each_member's_sign": {"agree": 2, "disagree": 0}, "on_each_pair's_order": {"agree": 1, "disagree": 0}, "mean_difference": -0.09, "mean_absolute_difference_as_percent_of_the_mean_size": 6.5, "mean_absolute_difference_in_changes_between_members_as_percent_of_their_mean_size": 28.6}, "r²SCAN+rVV10 against HSE06": {"on_each_member's_sign": {"agree": 2, "disagree": 0}, "on_each_pair's_order": {"agree": 1, "disagree": 0}, "mean_difference": -0.1, "mean_absolute_difference_as_percent_of_the_mean_size": 7.2, "mean_absolute_difference_in_changes_between_members_as_percent_of_their_mean_size": 28.6}, "RPBE against HSE06": {"on_each_member's_sign": {"agree": 2, "disagree": 0}, "on_each_pair's_order": {"agree": 0, "disagree": 0, "too_close_to_tell": 1}, "mean_difference": -0.3, "mean_absolute_difference_as_percent_of_the_mean_size": 21.7, "mean_absolute_difference_in_changes_between_members_as_percent_of_their_mean_size": 114.3}}}, {"quantity": "the reverse barrier, in eV", "methods_and_checks": [{"for": ["HF"], "about": "Plane-wave PAW DFT, with waves that fade out about a cutoff of 510 eV and end at 561, the one k-point (¼, ¼, ¼) and 0.01 eV of Gaussian smearing. A learned potential proposed each route, and r²SCAN and HSE06 each relaxed its ends and its elastic band, unless a member's note says otherwise. The other hybrids are single points on HSE06's path, and the other functionals on r²SCAN's. Each member has its own lowest route, so the partner atoms can differ, as well as what the series changes. A route has a start and an end. Each is this route's own local minimum, with the reactants or the products side by side, and their lowest form can lie well under it. A site alone was relaxed once from the clean stack's structure, with no search for lower forms. Against 10 measured activation energies of H₂'s reaction with dangling bonds and of the H's loss, with zero-point terms, HSE06 was 0.35 eV off on average (16% of their size). That missed our marks, but beat predicting no change between like cases. The others' mean misses were: HISS 0.36 eV (17%), r²SCAN 0.39 eV (18%). At the Si and Ge of a channel, its barriers counted from H₂ in the gas were on average 0.33 eV too low (21%), and its energies to free an H atom 0.48 eV too high (18%). Some of the measured barriers count from H₂ dissolved in the oxide, which could move that first error by 0.1 eV (6%) either way. Those are all in Si, SiGe, SiC or SiO₂, and no other material's, passivant's or step's energy was checked."}, {"for": ["H₂", "H₂O"], "about": "Plane-wave PAW DFT, with waves that fade out about a cutoff of 510 eV and end at 561, the one k-point (¼, ¼, ¼) and 0.01 eV of Gaussian smearing. A learned potential proposed each route, and r²SCAN and HSE06 each relaxed its ends and its elastic band, unless a member's note says otherwise. The other hybrids are single points on HSE06's path, and the other functionals on r²SCAN's. Each member has its own lowest route, so the partner atoms can differ, as well as what the series changes. A route has a start and an end. Each is this route's own local minimum, with the reactants or the products side by side, and their lowest form can lie well under it. Against 10 measured activation energies of H₂'s reaction with dangling bonds and of the H's loss, with zero-point terms, HSE06 was 0.35 eV off on average (16% of their size). That missed our marks, but beat predicting no change between like cases. The others' mean misses were: HISS 0.36 eV (17%), r²SCAN 0.39 eV (18%). At the Si and Ge of a channel, its barriers counted from H₂ in the gas were on average 0.33 eV too low (21%), and its energies to free an H atom 0.48 eV too high (18%). Some of the measured barriers count from H₂ dissolved in the oxide, which could move that first error by 0.1 eV (6%) either way. Those are all in Si, SiGe, SiC or SiO₂, and no other material's, passivant's or step's energy was checked."}], "members": [{"member": "HF", "note": "The two functionals' paths differ, so only the values on HSE06's, whose climbed top is the lower, are given here. In HSE06 and r²SCAN the program warned that an end may lie above its minimum, which would make the barrier from it too low. In HSE06 the path passes a well of at least 0.68 eV, so it is more than one step, and only one of its tops was climbed. In HSE06 the path dips at least 0.68 eV under its start on that side of the top, so the barrier from that dip is higher. In r²SCAN the path passes a well of at least 0.82 eV, so it is more than one step, and only one of its tops was climbed. In r²SCAN the path dips at least 0.82 eV under its start on that side of the top, so the barrier from that dip is higher. HSE06's band came to another top than r²SCAN's, with an atom over 0.7 Å away. So their barriers differ by the route as well as by the functional, and the top's vibrations aren't those of HSE06's.", "HSE06": 0.64, "HISS": 0.73}, {"member": "H₂", "note": "In HSE06 and r²SCAN the program warned that an end may lie above its minimum, which would make the barrier from it too low. In HSE06 the path passes a well of at least 1.47 eV, so it is more than one step, and only one of its tops was climbed. In HSE06 the path dips at least 0.66 eV under its start on that side of the top, so the barrier from that dip is higher. In r²SCAN the path passes a well of at least 0.57 eV, so it is more than one step, and only one of its tops was climbed. In r²SCAN the path dips at least 0.57 eV under its start on that side of the top, so the barrier from that dip is higher.", "HSE06": 1.25, "HISS": 1.44, "r²SCAN": 1.2, "r²SCAN+rVV10": 1.18, "RPBE": 1.1}, {"member": "H₂O", "note": "In HSE06 and r²SCAN an atom over 5 Å away moves by over 0.4 Å between the ends, so the energies may include a change in the stack itself.", "HSE06": 1.66, "HISS": 1.74, "r²SCAN": 1.65, "r²SCAN+rVV10": 1.64, "RPBE": 1.79}], "agreement": {"margin": 0.05, "all methods": {"on_each_member's_sign": {"agree": 3, "disagree": 0}, "on_each_pair's_order": {"agree": 3, "disagree": 0}}, "HISS against HSE06": {"on_each_member's_sign": {"agree": 3, "disagree": 0}, "on_each_pair's_order": {"agree": 3, "disagree": 0}, "mean_difference": 0.12, "mean_absolute_difference_as_percent_of_the_mean_size": 10.1, "mean_absolute_difference_in_changes_between_members_as_percent_of_their_mean_size": 10.8}, "r²SCAN against HSE06": {"on_each_member's_sign": {"agree": 2, "disagree": 0}, "on_each_pair's_order": {"agree": 1, "disagree": 0}, "mean_difference": -0.03, "mean_absolute_difference_as_percent_of_the_mean_size": 2.1, "mean_absolute_difference_in_changes_between_members_as_percent_of_their_mean_size": 9.8}, "r²SCAN+rVV10 against HSE06": {"on_each_member's_sign": {"agree": 2, "disagree": 0}, "on_each_pair's_order": {"agree": 1, "disagree": 0}, "mean_difference": -0.045, "mean_absolute_difference_as_percent_of_the_mean_size": 3.1, "mean_absolute_difference_in_changes_between_members_as_percent_of_their_mean_size": 12.2}, "RPBE against HSE06": {"on_each_member's_sign": {"agree": 2, "disagree": 0}, "on_each_pair's_order": {"agree": 1, "disagree": 0}, "mean_difference": -0.01, "mean_absolute_difference_as_percent_of_the_mean_size": 9.6, "mean_absolute_difference_in_changes_between_members_as_percent_of_their_mean_size": 68.3}}}, {"quantity": "the reaction energy, in eV", "methods_and_checks": [{"for": ["HF"], "about": "Plane-wave PAW DFT, with waves that fade out about a cutoff of 510 eV and end at 561, the one k-point (¼, ¼, ¼) and 0.01 eV of Gaussian smearing. A learned potential proposed each route, and r²SCAN and HSE06 each relaxed its ends and its elastic band, unless a member's note says otherwise. The other hybrids are single points on HSE06's path, and the other functionals on r²SCAN's. Each member has its own lowest route, so the partner atoms can differ, as well as what the series changes. A route has a start and an end. Each is this route's own local minimum, with the reactants or the products side by side, and their lowest form can lie well under it. A site alone was relaxed once from the clean stack's structure, with no search for lower forms. Against 10 measured activation energies of H₂'s reaction with dangling bonds and of the H's loss, with zero-point terms, HSE06 was 0.35 eV off on average (16% of their size). That missed our marks, but beat predicting no change between like cases. The others' mean misses were: HISS 0.36 eV (17%), r²SCAN 0.39 eV (18%). At the Si and Ge of a channel, its barriers counted from H₂ in the gas were on average 0.33 eV too low (21%), and its energies to free an H atom 0.48 eV too high (18%). Some of the measured barriers count from H₂ dissolved in the oxide, which could move that first error by 0.1 eV (6%) either way. Those are all in Si, SiGe, SiC or SiO₂, and no other material's, passivant's or step's energy was checked."}, {"for": ["H₂", "H₂O"], "about": "Plane-wave PAW DFT, with waves that fade out about a cutoff of 510 eV and end at 561, the one k-point (¼, ¼, ¼) and 0.01 eV of Gaussian smearing. A learned potential proposed each route, and r²SCAN and HSE06 each relaxed its ends and its elastic band, unless a member's note says otherwise. The other hybrids are single points on HSE06's path, and the other functionals on r²SCAN's. Each member has its own lowest route, so the partner atoms can differ, as well as what the series changes. A route has a start and an end. Each is this route's own local minimum, with the reactants or the products side by side, and their lowest form can lie well under it. Against 10 measured activation energies of H₂'s reaction with dangling bonds and of the H's loss, with zero-point terms, HSE06 was 0.35 eV off on average (16% of their size). That missed our marks, but beat predicting no change between like cases. The others' mean misses were: HISS 0.36 eV (17%), r²SCAN 0.39 eV (18%). At the Si and Ge of a channel, its barriers counted from H₂ in the gas were on average 0.33 eV too low (21%), and its energies to free an H atom 0.48 eV too high (18%). Some of the measured barriers count from H₂ dissolved in the oxide, which could move that first error by 0.1 eV (6%) either way. Those are all in Si, SiGe, SiC or SiO₂, and no other material's, passivant's or step's energy was checked."}], "members": [{"member": "HF", "note": "In HSE06 and r²SCAN the program warned that an end may lie above its minimum, which would make the barrier from it too low. In HSE06 the path passes a well of at least 0.68 eV, so it is more than one step, and only one of its tops was climbed. In HSE06 the path dips at least 0.68 eV under its start on that side of the top, so the barrier from that dip is higher. In r²SCAN the path passes a well of at least 0.82 eV, so it is more than one step, and only one of its tops was climbed. In r²SCAN the path dips at least 0.82 eV under its start on that side of the top, so the barrier from that dip is higher. HSE06's band came to another top than r²SCAN's, with an atom over 0.7 Å away. So their barriers differ by the route as well as by the functional, and the top's vibrations aren't those of HSE06's.", "HSE06": 0.36, "HISS": 0.37, "r²SCAN": 0.24, "r²SCAN+rVV10": 0.25, "RPBE": 0.25}, {"member": "H₂", "note": "In HSE06 and r²SCAN the program warned that an end may lie above its minimum, which would make the barrier from it too low. In HSE06 the path passes a well of at least 1.47 eV, so it is more than one step, and only one of its tops was climbed. In HSE06 the path dips at least 0.66 eV under its start on that side of the top, so the barrier from that dip is higher. In r²SCAN the path passes a well of at least 0.57 eV, so it is more than one step, and only one of its tops was climbed. In r²SCAN the path dips at least 0.57 eV under its start on that side of the top, so the barrier from that dip is higher.", "HSE06": 0.0, "HISS": 0.0, "r²SCAN": 0.0, "r²SCAN+rVV10": 0.0, "RPBE": 0.0}, {"member": "H₂O", "note": "In HSE06 and r²SCAN an atom over 5 Å away moves by over 0.4 Å between the ends, so the energies may include a change in the stack itself.", "HSE06": -0.14, "HISS": -0.01, "r²SCAN": -0.25, "r²SCAN+rVV10": -0.26, "RPBE": -0.73}], "agreement": {"margin": 0.05, "all methods": {"on_each_member's_sign": {"agree": 1, "disagree": 0, "too_close_to_tell": 2}, "on_each_pair's_order": {"agree": 2, "disagree": 0, "too_close_to_tell": 1}}, "HISS against HSE06": {"on_each_member's_sign": {"agree": 1, "disagree": 0, "too_close_to_tell": 2}, "on_each_pair's_order": {"agree": 2, "disagree": 0, "too_close_to_tell": 1}, "mean_difference": 0.0467, "mean_absolute_difference_as_percent_of_the_mean_size": 28.0, "mean_absolute_difference_in_changes_between_members_as_percent_of_their_mean_size": 26.0}, "r²SCAN against HSE06": {"on_each_member's_sign": {"agree": 2, "disagree": 0, "too_close_to_tell": 1}, "on_each_pair's_order": {"agree": 3, "disagree": 0}, "mean_difference": -0.0767, "mean_absolute_difference_as_percent_of_the_mean_size": 46.0, "mean_absolute_difference_in_changes_between_members_as_percent_of_their_mean_size": 24.0}, "r²SCAN+rVV10 against HSE06": {"on_each_member's_sign": {"agree": 2, "disagree": 0, "too_close_to_tell": 1}, "on_each_pair's_order": {"agree": 3, "disagree": 0}, "mean_difference": -0.0767, "mean_absolute_difference_as_percent_of_the_mean_size": 46.0, "mean_absolute_difference_in_changes_between_members_as_percent_of_their_mean_size": 24.0}, "RPBE against HSE06": {"on_each_member's_sign": {"agree": 2, "disagree": 0, "too_close_to_tell": 1}, "on_each_pair's_order": {"agree": 3, "disagree": 0}, "mean_difference": -0.233, "mean_absolute_difference_as_percent_of_the_mean_size": 140.0, "mean_absolute_difference_in_changes_between_members_as_percent_of_their_mean_size": 118.0}}}, {"quantity": "the top's height over the separated reactants, with the site neutral, any molecule in the gas and any carrier at the band edge of Ge, in eV", "methods_and_checks": [{"for": ["HF"], "about": "Plane-wave PAW DFT, with waves that fade out about a cutoff of 510 eV and end at 561, the one k-point (¼, ¼, ¼) and 0.01 eV of Gaussian smearing. A learned potential proposed each route, and r²SCAN and HSE06 each relaxed its ends and its elastic band, unless a member's note says otherwise. The other hybrids are single points on HSE06's path, and the other functionals on r²SCAN's. Each member has its own lowest route, so the partner atoms can differ, as well as what the series changes. A route has a start and an end. Each is this route's own local minimum, with the reactants or the products side by side, and their lowest form can lie well under it. A site alone was relaxed once from the clean stack's structure, with no search for lower forms. Against 10 measured activation energies of H₂'s reaction with dangling bonds and of the H's loss, with zero-point terms, HSE06 was 0.35 eV off on average (16% of their size). That missed our marks, but beat predicting no change between like cases. The others' mean misses were: HISS 0.36 eV (17%), r²SCAN 0.39 eV (18%). At the Si and Ge of a channel, its barriers counted from H₂ in the gas were on average 0.33 eV too low (21%), and its energies to free an H atom 0.48 eV too high (18%). Some of the measured barriers count from H₂ dissolved in the oxide, which could move that first error by 0.1 eV (6%) either way. Those are all in Si, SiGe, SiC or SiO₂, and no other material's, passivant's or step's energy was checked."}, {"for": ["H₂", "H₂O"], "about": "Plane-wave PAW DFT, with waves that fade out about a cutoff of 510 eV and end at 561, the one k-point (¼, ¼, ¼) and 0.01 eV of Gaussian smearing. A learned potential proposed each route, and r²SCAN and HSE06 each relaxed its ends and its elastic band, unless a member's note says otherwise. The other hybrids are single points on HSE06's path, and the other functionals on r²SCAN's. Each member has its own lowest route, so the partner atoms can differ, as well as what the series changes. A route has a start and an end. Each is this route's own local minimum, with the reactants or the products side by side, and their lowest form can lie well under it. Against 10 measured activation energies of H₂'s reaction with dangling bonds and of the H's loss, with zero-point terms, HSE06 was 0.35 eV off on average (16% of their size). That missed our marks, but beat predicting no change between like cases. The others' mean misses were: HISS 0.36 eV (17%), r²SCAN 0.39 eV (18%). At the Si and Ge of a channel, its barriers counted from H₂ in the gas were on average 0.33 eV too low (21%), and its energies to free an H atom 0.48 eV too high (18%). Some of the measured barriers count from H₂ dissolved in the oxide, which could move that first error by 0.1 eV (6%) either way. Those are all in Si, SiGe, SiC or SiO₂, and no other material's, passivant's or step's energy was checked."}], "members": [{"member": "HF", "note": "The two functionals' paths differ, so only the values on HSE06's, whose climbed top is the lower, are given here. In HSE06 and r²SCAN the program warned that an end may lie above its minimum, which would make the barrier from it too low. In HSE06 the path passes a well of at least 0.68 eV, so it is more than one step, and only one of its tops was climbed. In HSE06 the path dips at least 0.68 eV under its start on that side of the top, so the barrier from that dip is higher. In r²SCAN the path passes a well of at least 0.82 eV, so it is more than one step, and only one of its tops was climbed. In r²SCAN the path dips at least 0.82 eV under its start on that side of the top, so the barrier from that dip is higher. HSE06's band came to another top than r²SCAN's, with an atom over 0.7 Å away. So their barriers differ by the route as well as by the functional, and the top's vibrations aren't those of HSE06's.", "HSE06": 0.43, "HISS": 0.48}, {"member": "H₂", "note": "In HSE06 and r²SCAN the program warned that an end may lie above its minimum, which would make the barrier from it too low. In HSE06 the path passes a well of at least 1.47 eV, so it is more than one step, and only one of its tops was climbed. In HSE06 the path dips at least 0.66 eV under its start on that side of the top, so the barrier from that dip is higher. In r²SCAN the path passes a well of at least 0.57 eV, so it is more than one step, and only one of its tops was climbed. In r²SCAN the path dips at least 0.57 eV under its start on that side of the top, so the barrier from that dip is higher.", "HSE06": 1.35, "HISS": 1.51, "r²SCAN": 1.23, "r²SCAN+rVV10": 1.1, "RPBE": 1.44}, {"member": "H₂O", "note": "In HSE06 and r²SCAN an atom over 5 Å away moves by over 0.4 Å between the ends, so the energies may include a change in the stack itself.", "HSE06": 1.38, "HISS": 1.41, "r²SCAN": 1.03, "r²SCAN+rVV10": 0.78, "RPBE": 1.81}], "agreement": {"margin": 0.05, "all methods": {"on_each_member's_sign": {"agree": 3, "disagree": 0}, "on_each_pair's_order": {"agree": 2, "disagree": 1}}, "HISS against HSE06": {"on_each_member's_sign": {"agree": 3, "disagree": 0}, "on_each_pair's_order": {"agree": 2, "disagree": 0, "too_close_to_tell": 1}, "mean_difference": 0.08, "mean_absolute_difference_as_percent_of_the_mean_size": 7.6, "mean_absolute_difference_in_changes_between_members_as_percent_of_their_mean_size": 13.7}, "r²SCAN against HSE06": {"on_each_member's_sign": {"agree": 2, "disagree": 0}, "on_each_pair's_order": {"agree": 0, "disagree": 0, "too_close_to_tell": 1}, "mean_difference": -0.235, "mean_absolute_difference_as_percent_of_the_mean_size": 17.2, "mean_absolute_difference_in_changes_between_members_as_percent_of_their_mean_size": null}, "r²SCAN+rVV10 against HSE06": {"on_each_member's_sign": {"agree": 2, "disagree": 0}, "on_each_pair's_order": {"agree": 0, "disagree": 0, "too_close_to_tell": 1}, "mean_difference": -0.425, "mean_absolute_difference_as_percent_of_the_mean_size": 31.1, "mean_absolute_difference_in_changes_between_members_as_percent_of_their_mean_size": null}, "RPBE against HSE06": {"on_each_member's_sign": {"agree": 2, "disagree": 0}, "on_each_pair's_order": {"agree": 0, "disagree": 0, "too_close_to_tell": 1}, "mean_difference": 0.26, "mean_absolute_difference_as_percent_of_the_mean_size": 19.0, "mean_absolute_difference_in_changes_between_members_as_percent_of_their_mean_size": null}}}]}